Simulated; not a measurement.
{"material": "amorphous Lu₀.₇Hf₀.₃O₁.₆₅ on Si", "family": "amorphous insulators on silicon, germanium and other cubic channels", "design": {"channel": "Si", "host": "Lu", "guest": "Hf", "share": 0.3, "nitrogen": 0}, "what": "one cell of amorphous Lu₀.₇Hf₀.₃O₁.₆₅", "formula": "Hf11Lu26O61", "method": "Quenched from the melt with the learned potential PET-MAD, which also gave the vibrations, and relaxed with its cell in r²SCAN (our DFT code). The gap with vibrations is from one snapshot, so its difference from the gap at rest is noisy. A gap is at Γ. It passes over one filled level for every 20 anions, and up to as many empty ones that are spread over fewer than ten atoms. The optical permittivity is from r²SCAN in VASP.", "check_against_measurements": {"summary": "This method failed its check, against internal photoemission from one group on 12 channels and photoemission from seven groups on silicon. Between channels, a change in the insulator's conduction edge over the channel's valence edge was 0.68 eV off (root mean square), where 0.5 was allowed and predicting no change gives 0.70. A change of insulator was 0.69 eV off for electrons, against 0.64, and 0.87 for holes, against 0.92. Without silica, both were about twice as far off as predicting no change. Against internal photoemission, the conduction edges of insulators other than silica lay 0.5 eV too low on silicon, on average, and 0.5 eV too high on germanium. Barriers for holes were 0.7 eV too high on average, and Al₂O₃'s and HfO₂'s on silicon 0.9 to 2.3 eV too high. Nine of the alloy channels weren't compared, SiGe among them. The channel's gap, which the barrier for electrons subtracts, is unchecked, as are the density, the permittivity and the bonds.", "properties": {}}, "caveats": ["By our own rule, a cell is partly crystallised if its cations' strongest Bragg peak is over half a perfect crystal's. Glassy ones have 0.15 to 0.4 of it, and some lie between.", "The hybrid's gaps of these glasses can miss those of real films by about 2 eV either way. Silica's is 9.9 eV against a measured 8.9 (Afanas'ev and Stesmans, 2000)."], "quench_ps": 14.1, "partly_crystallised": true, "density_g_cm3": 9.252, "optical_permittivity_zz": 3.851, "gap_ev": {"r2scan": 3.912, "hse06": 5.014, "dielectric_dependent_pbe0": 5.845, "dielectric_dependent_pbe0_with_vibrations": 5.736}, "cations": {"Hf": {"anions_around": 6.091, "median_bond_angstrom": 2.082}, "Lu": {"anions_around": 6.462, "median_bond_angstrom": 2.245}}, "largest_force_left_ev_angstrom": 0.041, "structure_from_learned_potential": {"lattice_angstrom": [[11.021, 0.0, 0.0], [0.0, 11.021, 0.0], [0.0, 0.0, 11.021]], "sites_fractional": [["Hf", 0.8021, 0.2974, 0.2704], ["Hf", 0.6491, 0.916, 0.5448], ["Hf", 0.5919, 0.1053, 0.7663], ["Lu", 0.219, 0.0346, 0.5513], ["Lu", 0.5365, 0.2641, 0.0172], ["O", 0.6914, 0.5429, 0.6617], ["O", 0.7137, 0.2816, 0.4316], ["Lu", 0.6832, 0.7183, 0.7637], ["O", 0.3999, 0.505, 0.1948], ["O", 0.9735, 0.0518, 0.1229], ["O", 0.8895, 0.6428, 0.0944], ["O", 0.1516, 0.3327, 0.0337], ["O", 0.01, 0.9445, 0.6921], ["Hf", 0.0986, 0.3029, 0.4065], ["O", 0.3333, 0.1682, 0.4581], ["O", 0.5308, 0.1154, 0.3318], ["O", 0.8488, 0.4889, 0.8882], ["O", 0.0146, 0.1417, 0.9076], ["Lu", 0.9067, 0.8454, 0.0525], ["O", 0.4946, 0.0959, 0.9189], ["Lu", 0.0216, 0.7873, 0.5655], ["O", 0.5264, 0.0418, 0.5997], ["Hf", 0.48, 0.5791, 0.0141], ["O", 0.4433, 0.6356, 0.3956], ["Lu", 0.0089, 0.4762, 0.1301], ["O", 0.7541, 0.0851, 0.667], ["Lu", 0.9264, 0.9952, 0.3044], ["Lu", 0.5024, 0.8986, 0.9664], ["O", 0.7639, 0.0178, 0.4266], ["O", 0.8903, 0.3208, 0.0928], ["O", 0.1896, 0.2013, 0.2626], ["O", 0.6042, 0.4547, 0.9403], ["O", 0.6214, 0.9196, 0.7958], ["O", 0.8814, 0.308, 0.6913], ["O", 0.0715, 0.1863, 0.5487], ["Lu", 0.2885, 0.3541, 0.1686], ["Lu", 0.2564, 0.5719, 0.3723], ["O", 0.3262, 0.8662, 0.8933], ["O", 0.6411, 0.3497, 0.1717], ["O", 0.7077, 0.2198, 0.9003], ["Lu", 0.754, 0.4902, 0.0594], ["O", 0.3974, 0.5544, 0.6578], ["O", 0.8312, 0.7674, 0.8741], ["O", 0.4275, 0.7442, 0.0803], ["Lu", 0.2318, 0.7487, 0.0293], ["Lu", 0.5627, 0.4812, 0.2938], ["Lu", 0.8596, 0.1948, 0.5338], ["Lu", 0.7974, 0.6816, 0.278], ["O", 0.1372, 0.4466, 0.2675], ["O", 0.3842, 0.3985, 0.9868], ["Hf", 0.6519, 0.9968, 0.2613], ["O", 0.5417, 0.7563, 0.6177], ["O", 0.5356, 0.7024, 0.8811], ["O", 0.7829, 0.8724, 0.21], ["O", 0.2221, 0.4115, 0.4868], ["O", 0.2186, 0.1114, 0.7293], ["Lu", 0.1631, 0.9451, 0.8104], ["Lu", 0.7262, 0.3841, 0.7817], ["Lu", 0.8399, 0.9445, 0.7736], ["O", 0.3298, 0.9233, 0.3745], ["O", 0.2354, 0.8507, 0.6588], ["O", 0.8379, 0.4788, 0.2504], ["O", 0.071, 0.8189, 0.9377], ["O", 0.0705, 0.9525, 0.4344], ["Hf", 0.2286, 0.4521, 0.9119], ["Lu", 0.8603, 0.5408, 0.5339], ["Lu", 0.5375, 0.2133, 0.4937], ["Lu", 0.9674, 0.6368, 0.8621], ["O", 0.9401, 0.1907, 0.3384], ["O", 0.9756, 0.6287, 0.6715], ["O", 0.0168, 0.8334, 0.2179], ["O", 0.6841, 0.5788, 0.4182], ["O", 0.1965, 0.3797, 0.7541], ["O", 0.9064, 0.6958, 0.4315], ["O", 0.6232, 0.6099, 0.1508], ["O", 0.9481, 0.3878, 0.4557], ["O", 0.5366, 0.2725, 0.6947], ["Lu", 0.4456, 0.7867, 0.2687], ["Hf", 0.5438, 0.5846, 0.5434], ["Hf", 0.1665, 0.8448, 0.3125], ["Lu", 0.3766, 0.7365, 0.7416], ["O", 0.1095, 0.5695, 0.9889], ["O", 0.252, 0.7097, 0.2242], ["O", 0.7844, 0.8258, 0.6253], ["O", 0.8031, 0.9878, 0.96], ["O", 0.51, 0.9497, 0.1608], ["O", 0.3189, 0.6137, 0.903], ["Lu", 0.1383, 0.1255, 0.0813], ["Hf", 0.3536, 0.0862, 0.2825], ["O", 0.4883, 0.4075, 0.4752], ["Hf", 0.8535, 0.1506, 0.0096], ["O", 0.7512, 0.1327, 0.1769], ["Lu", 0.3491, 0.3735, 0.6228], ["Lu", 0.0653, 0.2353, 0.7411], ["O", 0.235, 0.9766, 0.1635], ["O", 0.1611, 0.7164, 0.4454], ["O", 0.5994, 0.8533, 0.3793], ["O", 0.3965, 0.2007, 0.142]]}, "structure_after_r2scan": {"lattice_angstrom": [[11.144, -0.012, 0.081], [-0.012, 10.832, 0.073], [0.081, 0.073, 11.136]], "sites_fractional": [["Hf", 0.8042, 0.3007, 0.2697], ["Hf", 0.6514, 0.9004, 0.5301], ["Hf", 0.6005, 0.1067, 0.7674], ["Lu", 0.2056, 0.0357, 0.5532], ["Lu", 0.539, 0.2675, 0.0198], ["O", 0.6845, 0.5425, 0.6651], ["O", 0.7079, 0.279, 0.4256], ["Lu", 0.6817, 0.7201, 0.7664], ["O", 0.4031, 0.5035, 0.1971], ["O", 0.9742, 0.0559, 0.121], ["O", 0.8867, 0.6479, 0.0933], ["O", 0.1536, 0.3313, 0.0408], ["O", 0.0157, 0.942, 0.6862], ["Hf", 0.0928, 0.3017, 0.401], ["O", 0.3352, 0.1563, 0.4613], ["O", 0.5316, 0.0937, 0.3396], ["O", 0.8457, 0.4923, 0.8885], ["O", 0.0109, 0.1516, 0.9013], ["Lu", 0.9114, 0.8462, 0.052], ["O", 0.4975, 0.1024, 0.9188], ["Lu", 0.0098, 0.784, 0.5582], ["O", 0.5527, 0.036, 0.5988], ["Hf", 0.4741, 0.5793, 0.0136], ["O", 0.4425, 0.6322, 0.401], ["Lu", 0.0075, 0.4861, 0.1393], ["O", 0.7712, 0.111, 0.6894], ["Lu", 0.9323, 0.9915, 0.3029], ["Lu", 0.499, 0.9019, 0.9634], ["O", 0.7685, 0.0131, 0.4272], ["O", 0.8941, 0.3288, 0.0951], ["O", 0.1915, 0.1973, 0.2671], ["O", 0.6029, 0.4611, 0.9431], ["O", 0.6268, 0.922, 0.8051], ["O", 0.8787, 0.3405, 0.6698], ["O", 0.0583, 0.1866, 0.5474], ["Lu", 0.2906, 0.3536, 0.171], ["Lu", 0.2581, 0.5664, 0.3816], ["O", 0.3223, 0.8715, 0.8929], ["O", 0.6449, 0.3514, 0.1709], ["O", 0.7092, 0.2266, 0.9067], ["Lu", 0.7517, 0.499, 0.0611], ["O", 0.3913, 0.5486, 0.661], ["O", 0.8319, 0.7679, 0.8708], ["O", 0.4194, 0.7459, 0.0756], ["Lu", 0.2262, 0.7545, 0.0334], ["Lu", 0.5612, 0.4733, 0.2979], ["Lu", 0.8548, 0.1987, 0.5302], ["Lu", 0.7801, 0.6849, 0.2856], ["O", 0.1392, 0.4467, 0.2709], ["O", 0.3819, 0.3982, 0.9886], ["Hf", 0.659, 0.9945, 0.255], ["O", 0.5414, 0.7539, 0.6179], ["O", 0.5301, 0.7046, 0.879], ["O", 0.7973, 0.8753, 0.2118], ["O", 0.2145, 0.4011, 0.4926], ["O", 0.2114, 0.1258, 0.7232], ["Lu", 0.1655, 0.9501, 0.8074], ["Lu", 0.7294, 0.3879, 0.7851], ["Lu", 0.8465, 0.9497, 0.7739], ["O", 0.3401, 0.9083, 0.3618], ["O", 0.2476, 0.8613, 0.6586], ["O", 0.8303, 0.4863, 0.2491], ["O", 0.071, 0.8229, 0.9323], ["O", 0.0741, 0.9486, 0.429], ["Hf", 0.2253, 0.4515, 0.9168], ["Lu", 0.8535, 0.5297, 0.539], ["Lu", 0.5352, 0.2057, 0.4937], ["Lu", 0.9677, 0.6379, 0.8579], ["O", 0.9404, 0.188, 0.3342], ["O", 0.9698, 0.6264, 0.6691], ["O", 0.0359, 0.8355, 0.205], ["O", 0.6785, 0.5679, 0.4246], ["O", 0.1885, 0.3867, 0.7602], ["O", 0.8934, 0.6968, 0.4336], ["O", 0.6156, 0.6173, 0.158], ["O", 0.9394, 0.3875, 0.437], ["O", 0.5256, 0.2652, 0.6909], ["Lu", 0.4553, 0.7729, 0.2602], ["Hf", 0.5384, 0.5768, 0.5477], ["Hf", 0.1738, 0.8386, 0.3118], ["Lu", 0.3761, 0.7355, 0.7433], ["O", 0.105, 0.5705, 0.9894], ["O", 0.2536, 0.6993, 0.2267], ["O", 0.7831, 0.832, 0.6272], ["O", 0.8104, 0.9911, 0.9596], ["O", 0.5298, 0.9399, 0.1516], ["O", 0.3148, 0.6153, 0.9067], ["Lu", 0.1385, 0.1263, 0.086], ["Hf", 0.3557, 0.0819, 0.287], ["O", 0.4785, 0.401, 0.4769], ["Hf", 0.8558, 0.1566, 0.0092], ["O", 0.7537, 0.1352, 0.1755], ["Lu", 0.3411, 0.3617, 0.6285], ["Lu", 0.056, 0.2466, 0.7352], ["O", 0.2427, 0.9786, 0.1601], ["O", 0.1551, 0.7101, 0.4478], ["O", 0.6168, 0.8312, 0.3654], ["O", 0.4091, 0.2043, 0.156]]}, "run_times": ["r²SCAN and HSE06 on the channel's crystal in our DFT code (8 atoms): 26 s on 16 vCPUs (Intel Xeon).", "melt, quench and vibrations of the glass with PET-MAD, 6 runs (98 atoms): 1,496 to 2,487 s each on 4 vCPUs (AMD EPYC, Intel Xeon).", "r²SCAN relaxation of the glass in our DFT code, 6 runs (98 atoms): 164 to 827 s each on 16 vCPUs (AMD EPYC, Intel Xeon).", "levels of the glass in our DFT code, once with HSE06 and twice with dielectric-dependent PBE0, 6 runs (98 atoms): 479 to 1,295 s each on 16 vCPUs (AMD EPYC, Intel Xeon).", "melt and quench of the insulator on the channel with PET-MAD, 10 runs (210 atoms): 460 to 1,315 s each on 16 vCPUs (AMD EPYC, Intel Xeon).", "r²SCAN relaxation of the stack in our DFT code, 10 runs (210 atoms): 131 to 316 s each on 16 vCPUs (AMD EPYC, Intel Xeon)."]}